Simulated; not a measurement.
{"formula": "Rh4ZnAl3", "space_group": "Pmmm", "property": "relaxed structure and formation energy", "method": {"name": "r²SCAN", "program": "dft", "known_error": "On alloys and other crystals with few anions or none in our tests, it missed measured formation enthalpies by 0.05 eV per atom and volumes by 1.5% on average. Its competing phases and elements may have used any of our builds. Put on one zero, their energies agreed within 0.13 meV per atom in nine of ten, but about one magnetic run in fifty ended in another state."}, "notes": ["A learned potential took the relaxation's first steps, and DFT finished it. No distortion of lower symmetry was looked for, except any that an order of spins or orbitals brings, so the crystal may be unstable against one.", "The hull is built from a list of measured and predicted phases of these elements, in the same method. Most of those were relaxed by a learned potential and then loosely by DFT, which in a few left the potential's cell as it was.", "In our tests the cohesive energies of 22 transition metals missed by 0.4 eV per atom on average, and a compound carries its elements' errors in proportion.", "The states at the Fermi level are averaged over about 0.1 eV.", "A label such as Rh1 counts that element's sites, in the structure's order.", "The formation energy is relative to fcc Rh, hcp Zn and fcc Al."], "values": {"formation_energy_eV_per_atom": -1.034, "energy_above_hull_meV_per_atom": 1, "cohesive_energy_eV_per_atom": 5.29, "band_gap_eV": 0.0, "states_at_fermi_level_per_eV_per_atom": 0.18, "unenhanced_sommerfeld_coefficient_mJ_per_K2_per_mol_of_atoms": 0.43, "density_g_per_cm3": 8.78, "volume_Å3_per_atom": 13.19, "magnetic_order": "none", "dimensions_of_bonding": 3, "is_polar": false, "nearest_neighbours_Å": {"Rh–Al": 2.54, "Rh–Zn": 2.58}, "neighbours": {"Rh1": "4 Al at 2.56 Å, 4 Zn at 2.58 Å and 6 Rh (2 at 2.97 and 4 at 3.01 Å)", "Rh2": "8 Al (4 at 2.58 and 4 at 2.60 Å) and 6 Rh (4 at 2.95 and 2 at 2.97 Å)", "Rh3": "6 Al (2 at 2.54 and 4 at 2.58 Å), 2 Zn at 2.61 Å and 6 Rh (2 at 2.95, 2 at 2.97 and 2 at 3.01 Å)", "Zn": "8 Rh (4 at 2.58 and 4 at 2.61 Å), 4 Al at 2.96 Å and 2 Zn at 2.97 Å", "Al1": "8 Rh (4 at 2.54 and 4 at 2.58 Å) and 6 Al (2 at 2.97 and 4 at 2.99 Å)", "Al2": "8 Rh (2 at 2.56, 4 at 2.58 and 2 at 2.60 Å), 2 Zn at 2.96 Å and 4 Al (2 at 2.97 and 2 at 2.99 Å)"}, "lowest_mixture_of_other_formulas": [{"formula": "Rh6ZnAl5", "space_group": "Cmmm", "share_of_atoms": 0.5, "formation_energy_eV_per_atom": -1.087, "structure_is_from": "Alexandria"}, {"formula": "Rh3ZnAl2", "space_group": "P4/mmm", "share_of_atoms": 0.5, "formation_energy_eV_per_atom": -0.984, "structure_is_from": "OQMD"}], "energy_above_that_mixture_meV_per_atom": 1}, "structure": {"cell": {"a": 2.975, "b": 4.215, "c": 8.418}, "sites": [["Rh", "1a", 0, 0, 0], ["Rh", "1c", 0, 0, 0.5], ["Rh", "2r", 0, 0.5, 0.2553], ["Zn", "1f", 0.5, 0.5, 0], ["Al", "1h", 0.5, 0.5, 0.5], ["Al", "2s", 0.5, 0, 0.2473]], "relaxed_in": "r²SCAN", "before_relaxation": {"source": "a calculated one from the Alexandria database", "space_group": "Pmmm", "cell": {"a": 3.001, "b": 4.254, "c": 8.501}, "sites": [["Rh", "1a", 0, 0, 0], ["Rh", "1c", 0, 0, 0.5], ["Rh", "2r", 0, 0.5, 0.2565], ["Zn", "1f", 0.5, 0.5, 0], ["Al", "1h", 0.5, 0.5, 0.5], ["Al", "2s", 0.5, 0, 0.2471]]}}, "notes_on_the_results": {"notes": ["Another structure of this formula, one built by analogy with a form of LiRh₄Al₃, in space group I4/mmm, lies 3 meV per atom below the crystal, which counts as a tie, and has nearly the same volume.", "The relaxed crystal is itself among the listed phases, one from Alexandria.", "No lower state came from starting with parallel spins."]}, "run_times": {"relaxation_and_ground_state": ["The learned potential PET-MAD, first guess at the structure, which DFT may not use (8 atoms): 10 s on 4 vCPUs (Intel Xeon).", "r²SCAN single point, 5 runs (8 atoms): from 5 s (288 k-points, light settings) to 17 s (840 k-points) on 4 vCPUs, summing to 45 s.", "r²SCAN relaxation, 2 runs (8 atoms): 6 s (840 k-points, 3 steps) and 10 s (378 k-points, 5 steps) on 16 vCPUs.", "r²SCAN single point with band energies (8 atoms, 420 k-points, bands at 366 k-points): 9 s on 16 vCPUs (Intel Xeon).", "Together these used 10 vCPU-minutes."]}}